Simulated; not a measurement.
{"formula": "Ac2H2TeSe", "space_group": "P-3m1", "property": "refractive index and optical absorption", "method": {"name": "r²SCAN by independent particles, moved to HSE06's gap, without excitons, local fields, phonons or spin–orbit coupling", "program": "dft", "known_error": "In our tests on 54 crystals with direct gaps over 1.2 eV, it missed the refractive index measured below the gap by 3% on average, while Abbe numbers were about a quarter too high, and absorption near the edge was often only half the measured."}, "notes": ["If p, d or f levels of Te form a band edge, spin–orbit coupling mixes them, which can shrink the spread between polarisations.", "The onsets share the error of HSE06's gap. In our tests on 150 semiconductors to which it gave 1 to 4 eV, HSE06 missed the measured gap by 0.3 eV on average, and was up to about 1 eV too narrow in ionic ones.", "The remaining notes are on the crystal's structure and ground state.", "The gap in r²SCAN is typically 20 to 30% too narrow, by our tests.", "With spin–orbit coupling a gap in r²SCAN is usually too narrow, so it needn't be nearer the real one than the gap without."], "caution": "Some of these results are doubtful; see the notes after them.", "structure": {"cell": {"a": 4.36, "c": 8.689}, "sites": [["Ac", "2d", "1/3", "2/3", 0.2644], ["H", "2d", "1/3", "2/3", 0.7368], ["Te", "1a", 0, 0, 0], ["Se", "1b", 0, 0, 0.5]], "relaxed_in": "r²SCAN", "starting_structure": "a calculated one from the Alexandria database"}, "values": {"refractive_index_at_long_wavelengths": 2.58, "electronic_permittivity": 6.68, "refractive_index_at_589_nm": 2.76, "refractive_index_at_589_nm_by_polarisation": {"across c": 2.74, "along c": 2.78}, "birefringence_at_long_wavelengths": 0.03, "birefringence_at_589_nm": 0.035, "abbe_number": 12, "onset_of_direct_absorption_at_1_per_μm_eV": 2.96, "onset_above_band_gap_eV": 0.06, "onset_of_direct_absorption_at_10_per_μm_eV": 3.63, "direct_absorption_at_589_nm_per_μm": 0, "efficiency_of_an_ideal_solar_cell_0.5_μm_thick_by_direct_absorption_percent": 4.8}, "ground_state": {"method": "r²SCAN", "program": "dft", "energy_above_hull_meV_per_atom": 3, "magnetic_order": "none"}, "notes_on_the_results": {"notes": ["Every transition is moved up by 0.29 eV, which makes the least direct gap 2.90 eV, as in HSE06. That is also its band gap.", "The transition across r²SCAN's least direct gap, at Γ, is allowed: its Kane energy 2|p|²/m is 2.84 eV, as a mean over polarisations (4.3 across c and 0.00 along c). That is summed over the 2 transitions within about 0.03 eV of the lowest.", "Some polarisation reaches 1 per μm at 2.93 eV, and at 3.36 eV all of them do, a spread of 0.43 eV. By axis, it is first reached at 2.93 eV across c and 3.36 eV along c.", "Up to 10 eV, the mean ε₂, smoothed by 0.1 eV, has a peak of 16 at 5.9 eV.", "Sunlight (AM1.5G) offers 2.5 mA/cm² above the band gap of 2.90 eV, of which a film 500 nm thick on a mirror, with no reflection at its front, absorbs 2.0. With only the radiative loss of a perfect absorber with that gap, a film's efficiency would be 4.8%.", "Spin–orbit coupling, which is left out, narrows the least direct gap by 0.25 eV, and may move the onsets by as much. The Abbe number would be lower, with the edge so near to blue light."]}, "run_times": {"this_property": ["HSE06 single point with band energies (6 atoms, 81 k-points, bands at 6 k-points): 39 s on 16 vCPUs (Intel Xeon).", "r²SCAN single point with independent-particle optics, 2 runs (6 atoms, 196 k-points): 18 s (1 k-point for the optics, 37 empty bands) and 8.2 min (51 empty bands, k·p interpolation between the k-points) on 4 vCPUs (Intel Xeon).", "Together these used 45 vCPU-minutes."]}}